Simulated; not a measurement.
{"formula": "Y5Sc3Se8", "space_group": "R-3m", "property": "relaxed structure and formation energy", "method": {"name": "r²SCAN", "program": "dft", "known_error": "On compounds other than oxides and halides in our tests, it missed measured formation enthalpies by 0.06 eV per atom and volumes by 1.6% on average. Its competing phases and elements may have used any of our builds. Put on one zero, their energies agreed within 0.13 meV per atom in nine of ten, but about one magnetic run in fifty ended in another state."}, "notes": ["A learned potential took the relaxation's first steps, and DFT finished it. No distortion of lower symmetry was looked for, except any that an order of spins or orbitals brings, so the crystal may be unstable against one.", "The hull is built from a list of measured and predicted phases of these elements, in the same method. Most of those were relaxed by a learned potential and then loosely by DFT, which in a few left the potential's cell as it was.", "In our tests the cohesive energies of 22 transition metals missed by 0.4 eV per atom on average, and a compound carries its elements' errors in proportion.", "The states at the Fermi level are averaged over about 0.1 eV.", "A label such as Y1 counts that element's sites, in the structure's order.", "The formation energy is relative to hcp Y (ferromagnetic in r²SCAN, unlike the real metal; the moments lower that metal by about 40 meV per Y atom), hcp Sc (ferromagnetic in r²SCAN, unlike the real metal; the moments lower that metal by about 40 meV per Sc atom) and trigonal Se.", "Our list of phases has no other structure of this formula, so none was compared."], "structure": {"cell": {"a": 7.998, "c": 19.574}, "sites": [["Y", "3a", 0, 0, 0], ["Y", "3b", 0, 0, 0.5], ["Y", "9d", 0.5, 0, 0.5], ["Sc", "9e", 0.5, 0, 0], ["Se", "6c", 0, 0, 0.2552], ["Se", "18h", 0.1632, 0.8368, 0.5868]], "relaxed_in": "r²SCAN", "before_relaxation": {"source": "a calculated one from the Alexandria database", "space_group": "R-3m", "cell": {"a": 8.026, "c": 19.653}, "sites": [["Y", "3a", 0, 0, 0], ["Y", "3b", 0, 0, 0.5], ["Y", "9d", 0.5, 0, 0.5], ["Sc", "9e", 0.5, 0, 0], ["Se", "6c", 0, 0, 0.2555], ["Se", "18h", 0.163, 0.837, 0.587]]}}, "values": {"formation_energy_eV_per_atom": -1.917, "energy_above_hull_meV_per_atom": 27, "cohesive_energy_eV_per_atom": 5.22, "band_gap_eV": 0.0, "states_at_fermi_level_per_eV_per_atom": 0.53, "unenhanced_sommerfeld_coefficient_mJ_per_K2_per_mol_of_atoms": 1.25, "density_g_per_cm3": 5.56, "volume_Å3_per_atom": 22.59, "magnetic_order": "none", "dimensions_of_bonding": 3, "is_polar": false, "nearest_neighbours_Å": {"Sc–Se": 2.77, "Y–Se": 2.83}, "neighbours": {"Y1": "6 Se at 2.83 Å [YSe₆ octahedron]", "Y2": "6 Se at 2.83 Å [YSe₆ octahedron]", "Y3": "6 Se at 2.89 Å [YSe₆ octahedron]", "Sc": "6 Se at 2.77 Å [ScSe₆ octahedron]", "Se1": "3 Sc at 2.77 Å and 3 Y at 2.89 Å", "Se2": "2 Sc at 2.77 Å and 4 Y (2 at 2.83 and 2 at 2.89 Å)"}, "shortest_distances_of_other_pairs_Å": {"Y–Y": 4.0, "Y–Sc": 4.0, "Sc–Sc": 4.0}, "lowest_mixture_of_other_formulas": [{"formula": "YSe", "space_group": "P6_3/mmc", "share_of_atoms": 0.625, "formation_energy_eV_per_atom": -2.01, "structure_is_from": "OQMD"}, {"formula": "ScSe", "space_group": "P6_3/mmc", "share_of_atoms": 0.375, "formation_energy_eV_per_atom": -1.836, "structure_is_by_analogy": true}], "energy_above_that_mixture_meV_per_atom": 27}, "notes_on_the_results": {"notes": ["Through their 6 Se, Y1 and Y2 each share edges with 6 Y and 6 Sc, and corners with 6 Y (Y–Se–Y 177°). Through its 6 Se, Y3 shares edges with 8 Y and 4 Sc, and corners with 6 Sc. Through its 6 Se, Sc shares edges with 8 Y and 4 Sc, and corners with 6 Y.", "The YSe in the mixture lies 3 meV per atom below a measured form, which is in space group Fm-3m (COD 1538958).", "The ScSe in the mixture lies 33 meV per atom below a measured form, which is in space group Fm-3m (COD 1537916).", "No lower state came from starting with parallel or opposed spins."]}, "run_times": {"relaxation_and_ground_state": ["The learned potential PET-MAD, first guess at the structure, which DFT may not use (16 atoms): 13 s on 4 vCPUs (AMD EPYC).", "r²SCAN single point, 6 runs (16 atoms): from 11 s (98 k-points, light settings) to 23 s (98 k-points, spin-polarised, light settings) on 4 vCPUs (AMD EPYC), summing to 99 s.", "r²SCAN single point, 6 runs: from 10 s (16 atoms, 7×7×7 k-mesh) to 62 s (32 atoms, 64 k-points, spin-polarised, light settings) on 16 vCPUs, summing to 3.0 min.", "r²SCAN relaxation (16 atoms, 5×5×5 k-mesh, 4 steps): 14 s on 16 vCPUs (AMD EPYC).", "r²SCAN single point with band energies (16 atoms, 5×5×5 k-mesh, bands at 91 k-points): 17 s on 16 vCPUs (AMD EPYC).", "Together these used 64 vCPU-minutes."]}}